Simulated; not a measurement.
{"formula": "CaNiSi2", "space_group": "R-3m", "property": "optical response and colour of a metal", "method": {"name": "r²SCAN", "program": "dft", "known_error": "In our tests on 21 metals, its reflectance near 633 nm missed the measured one by 4 percentage points in the median, but by 19 to 28 in copper, TiN and AuAl₂, and in an earlier test by 38 in VN."}, "notes": ["The spectrum is that of independent particles, without local fields or spin–orbit coupling. The free electrons' damping isn't calculated, but taken as 0.1 eV. The transitions between bands are smeared by 0.1 eV, and their lifetimes, which would smooth peaks and dips, are left out.", "A reflectance is a flat surface's at normal incidence, and the colour is that of its mirror reflection in daylight. They and ε are means over polarisations. The film is free-standing and has that mean ε, and the sunlight is AM1.5G. The sphere is far smaller than the wavelength, and a value for a range is a mean over photon energy.", "The lowest plasmon is taken as the first energy at which ε₁ rises through zero with an ε₂ under 2, or under 5 if that zero is sharp. The strongest peak of energy loss can lie far higher. Over 8 eV ε₁ often grazes zero, so the plasmon can be many eV wide, and another zero could have counted. Its energy hasn't been tested against measurement."], "structure": {"cell": {"a": 3.862, "c": 16.15}, "sites": [["Ca", "3a", 0, 0, 0], ["Ni", "3b", 0, 0, 0.5], ["Si", "6c", 0, 0, 0.207]], "relaxed_in": "r²SCAN", "starting_structure": "a calculated one from the Alexandria database"}, "values": {"unscreened_plasma_energy_of_free_electrons_eV": 4.83, "least_unscreened_plasma_energy_over_polarisations_eV": 3.77, "polarisation_of_plasmon_and_onset": "across c", "lowest_plasmon_eV": 15.68, "interband_onset_eV": null, "reflectance_percent": {"450 nm": 35, "550 nm": 37, "633 nm": 39, "650 nm": 40}, "permittivity_at_633_nm": {"ε1": 0.52, "ε2": 11}, "interband_ε2": {"0.5 eV": 7.7, "0.75 eV": 12, "1 eV": 14, "1.25 eV": 14, "1.5 eV": 12, "2 eV": 10, "3 eV": 9.2, "5 eV": 9.9}, "colour_CIELAB": {"L*": 67, "a*": 0, "b*": 3, "C*": 3}, "sunlight_absorbed_by_an_opaque_piece_percent": 52, "daylight_through_a_10_nm_film_percent": 43, "width_of_hyperbolic_range_eV": 0.0, "absorption_of_a_small_sphere_in_water_um2_per_um3": {"400 to 700 nm": 18, "700 to 1350 nm": 11}, "mean_interband_ε2_from_800_to_2500_nm": 12}, "ground_state": {"method": "r²SCAN", "program": "dft", "energy_above_hull_meV_per_atom": 12, "magnetic_order": "none"}, "notes_on_the_results": {"notes": ["The free electrons' plasma energy is 4.83 eV (5.3 across c and 3.8 along c). The plasmon is given for light polarised across c, where the crystal conducts best. That polarisation's ε₁ first rises through zero at 1.94 eV, but with an ε₂ of 14 that is too damped to count as a plasmon. The lowest zero that is sharp, or has little loss, is the plasmon at 15.68 eV.", "Up to 8 eV, the mean ε₂ of the transitions between bands has local peaks of 14 at 1.2 eV and 10 at 3.2 eV. For light polarised across c, the ε₂ of the transitions between bands is already over 1 at 0.3 eV, the lowest energy that is looked at, so no onset is given. A clear window, in which it stays under 1 just above the plasmon, is looked for only where the plasmon lies under 5 eV.", "At 633 nm, by axis, ε is 0.04 + 14i across c and 1.5 + 4.1i along c. Depending on the polarisation, it reflects 48% across c and 22% along c, a contrast of 25 points by the unrounded values.", "The absorption of a small sphere of it in water has no strong, clear peak between 0.5 and 5 eV, but rises to 47 μm² per μm³ by 5 eV. The sphere's plasmon needs ε₁ near −3.5 and a small ε₂.", "From 4.96 eV to 6.21 eV, ε₁ is negative for one polarisation and positive for another, and that is the widest of several such stretches. But to count as hyperbolic it has to be larger in size than ε₂ in both, and no such range is 0.05 eV wide. Within that stretch it comes nearest at 5.92 eV, where ε is −1.9 + 8.7i across c and 1.8 + 8.4i along c.", "The remaining notes are on the crystal's structure and ground state.", "The crystal lies 12 meV per atom above another structure of this formula, one built by analogy with a form of CaNiGe₂, in space group Cmcm."]}, "run_times": {"this_property": ["r²SCAN single point with independent-particle optics (4 atoms, 1,323 k-points, 51 bands, k·p interpolation between the k-points): 43 s on 4 vCPUs (AMD EPYC)."]}}